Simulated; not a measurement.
{"formula": "AuSb", "space_group": "Fm-3m", "property": "plasma frequency and Fermi velocity", "method": {"name": "r²SCAN", "program": "The DFT code and BoltzTraP2 26.3.1", "known_error": "In our tests on 28 metals, its plasma frequencies missed the measured ones by 13% in the median and were mostly too high, most of all in the magnets Fe and FeSn, at 1.7 and 2.6 times the measured."}, "notes": ["BoltzTraP2 interpolated the bands from 145 irreducible k-points. The sums over the Fermi surface are at 300 K, without spin–orbit coupling. The plasma frequency is Drude's, unscreened. All electrons are taken to have one mean free path λ, which isn't calculated. Correlations that make electrons heavier are left out."], "values": {"plasma_frequency_eV": 9.98, "rms_fermi_velocity_1e5_m_per_s": 13.8, "resistivity_times_mean_free_path_1e-16_ohm_m2": 7.01}, "structure": {"cell": {"a": 5.7}, "sites": [["Au", "4a", 0, 0, 0], ["Sb", "4b", 0.5, 0.5, 0.5]], "relaxed_in": "r²SCAN", "starting_structure": "a calculated one from the Alexandria database"}, "ground_state": {"method": "r²SCAN", "program": "dft", "energy_above_hull_meV_per_atom": 27, "magnetic_order": "none"}, "notes_on_the_results": {"notes": ["On their own k-mesh, these sums have 0.46 states per eV and atom at the Fermi level.", "The remaining notes are on the crystal's structure and ground state.", "The crystal's relaxation began in space group P2_1/m with 4 atoms in the primitive cell, and ended within 0.03 Å of the higher symmetry of space group Fm-3m."]}, "run_times": {"this_property": ["r²SCAN single point with band energies, 3 runs (2 atoms, 1,024 k-points): from 5 s (bands at 72 k-points) to 7 s (bands at 320 k-points) on 4 vCPUs (AMD EPYC), summing to 18 s.", "BoltzTraP2, band interpolation and Boltzmann transport, 2 runs (2 atoms, 4 bands): 9 s (72 irreducible k-points) and 11 s (145 irreducible k-points) on 4 vCPUs (AMD EPYC).", "Together these used 2.5 vCPU-minutes."]}}